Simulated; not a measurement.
{"formula": "LaRhAl", "space_group": "P-62m", "property": "relaxed structure and formation energy", "method": {"name": "r²SCAN", "program": "dft", "known_error": "On alloys and other crystals with few anions or none in our tests, it missed measured formation enthalpies by 0.05 eV per atom and volumes by 1.5% on average. Its competing phases and elements may have used any of our builds. Put on one zero, their energies agreed within 0.13 meV per atom in nine of ten, but about one magnetic run in fifty ended in another state."}, "notes": ["A learned potential took the relaxation's first steps, and DFT finished it. No distortion of lower symmetry was looked for, except any that an order of spins or orbitals brings, so the crystal may be unstable against one.", "The hull is built from a list of measured and predicted phases of these elements, in the same method. Most of those were relaxed by a learned potential and then loosely by DFT, which in a few left the potential's cell as it was.", "In our tests the cohesive energies of 22 transition metals missed by 0.4 eV per atom on average, and a compound carries its elements' errors in proportion.", "The states at the Fermi level are averaged over about 0.1 eV.", "A label such as Rh1 counts that element's sites, in the structure's order.", "The formation energy is relative to double hcp La, fcc Rh and fcc Al."], "structure": {"cell": {"a": 7.133, "c": 4.281}, "sites": [["La", "3f", 0.4207, 0, 0], ["Rh", "1a", 0, 0, 0], ["Rh", "2d", "1/3", "2/3", 0.5], ["Al", "3g", 0.7756, 0, 0.5]], "relaxed_in": "r²SCAN", "before_relaxation": {"source": "a calculated one from the Alexandria database", "space_group": "P-62m", "cell": {"a": 7.224, "c": 4.219}, "sites": [["La", "3f", 0.4201, 0, 0], ["Rh", "1a", 0, 0, 0], ["Rh", "2d", "1/3", "2/3", 0.5], ["Al", "3g", 0.7726, 0, 0.5]]}}, "values": {"formation_energy_eV_per_atom": -0.827, "energy_above_hull_meV_per_atom": 38, "cohesive_energy_eV_per_atom": 5.15, "band_gap_eV": 0.0, "states_at_fermi_level_per_eV_per_atom": 0.84, "unenhanced_sommerfeld_coefficient_mJ_per_K2_per_mol_of_atoms": 1.97, "density_g_per_cm3": 7.1, "volume_Å3_per_atom": 20.96, "magnetic_order": "none", "dimensions_of_bonding": 3, "is_polar": false, "nearest_neighbours_Å": {"Rh–Al": 2.67, "La–Rh": 3.0}, "neighbours": {"La": "5 Rh (1 at 3.00 and 4 at 3.02 Å), 6 Al (2 at 3.32 and 4 at 3.37 Å) and 4 La at 3.70 Å", "Rh1": "6 Al at 2.67 Å and 3 La at 3.00 Å", "Rh2": "3 Al at 2.85 Å and 6 La at 3.02 Å", "Al": "4 Rh (2 at 2.67 and 2 at 2.85 Å), 2 Al at 2.77 Å and 6 La (2 at 3.32 and 4 at 3.37 Å)"}, "lowest_mixture_of_other_formulas": [{"formula": "La3Rh3Al4", "space_group": "Pnma", "share_of_atoms": 0.667, "formation_energy_eV_per_atom": -0.857, "structure_is_from": "OQMD"}, {"formula": "La2Rh2Al", "space_group": "C2/c", "share_of_atoms": 0.333, "formation_energy_eV_per_atom": -0.843, "structure_is_from": "Alexandria"}], "energy_above_that_mixture_meV_per_atom": 26}, "notes_on_the_results": {"notes": ["The crystal lies 38 meV per atom above another structure of this formula, one from the Materials Project in space group Pnma. That structure has a formation energy of −0.864 eV per atom and 21.0 Å³ per atom, and is listed with 24 atoms in its primitive cell. On its own mesh of k-points, that structure's gap is zero in r²SCAN.", "The relaxed crystal is itself among the listed phases, one built by analogy with a form of LaRhIn.", "No lower state came from starting with parallel or opposed spins."]}, "run_times": {"relaxation_and_ground_state": ["The learned potential PET-MAD, first guess at the structure, which DFT may not use (9 atoms): 13 s on 4 vCPUs (Intel Xeon).", "r²SCAN single point, 12 runs (9 atoms): from 14 s (288 k-points, light settings) to 32 s (200 k-points, spin-polarised, light settings) on 4 vCPUs (Intel Xeon), summing to 4.6 min.", "r²SCAN single point, 5 runs (spin-polarised, light settings): from 6 s (9 atoms, 200 k-points) to 34 s (18 atoms, 144 k-points) on 16 vCPUs, summing to 68 s.", "r²SCAN relaxation (9 atoms, 243 k-points, 5 steps): 39 s on 4 vCPUs (Intel Xeon).", "r²SCAN single point with band energies (9 atoms, 324 k-points, bands at 116 k-points): 10 s on 16 vCPUs (Intel Xeon).", "Together these used 43 vCPU-minutes."]}}